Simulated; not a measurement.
{"material": "A monolayer of Ga₂S₂Se (S–Ga–S–Ga–Se from the bottom), of α-In₂Se₃'s type", "series": ["Monolayers of α-In₂Se₃'s type, with S–X–S–X–Se from the bottom: the element X changes", "Monolayers of α-In₂Se₃'s type, with S–Ga–S–Ga–X from the bottom: the element X changes", "Monolayers of α-In₂Se₃'s type, with X–Ga–S–Ga–Se from the bottom: the element X changes", "Monolayers of α-In₂Se₃'s type, with S–Ga–X–Ga–Se from the bottom: the element X changes"], "method": "Plane-wave PAW DFT in VASP, with static nuclei and a dipole correction, for a free-standing layer. It's relaxed in r²SCAN+rVV10 at 600 eV and 9×9 k-points, and everything is relaxed again in each of r²SCAN, PBEsol and LDA. The polar form's lattice is relaxed. HSE06 gives single points on the r²SCAN+rVV10 structures, at 350 eV and 9×9 k-points. Levels are generalised Kohn–Sham ones, on the mesh and the lines of symmetry, or for HSE06 on its mesh and at the main method's edges and valleys. Spin–orbit coupling is left out unless it's named, and starts with spin were tried in r²SCAN+rVV10. The layer's type of structure is assumed, and it may never have been made in that form. The polar form is tested by shaking it and relaxing it again without symmetry, in one cell. A reversal is the same in every cell, on the polar form's lattice. Its path is a climbing-image elastic band without symmetry, by way of the lowest of several forms that lie midway between the polarities. Any other of those that lies under that band's top gets a band too, and the lowest top, to within 1%, is the barrier. It's tested for a lower way beside it, by its curvatures or, if it's a midway form, by a shake. HSE06's barrier is only the highest of its energies at the summits and wells of r²SCAN+rVV10's path, and not its own saddle's. Real layers switch by nuclei and moving walls, so the barrier gives no coercive field or Curie temperature. The FFT grids are set by hand, so that compared runs share them, and VASP warns wherever one is under its accurate size.", "definitions": "The cell is hexagonal, with 5 atoms. In the polar form the planes are stacked as AbBcA from the bottom, so that the lower metal is fourfold and the upper one sixfold, and reversal swaps those. The polar shift is the middle anion's height over the metals' mean. A metal counts as sixfold if its second distance to that anion is under 1.38 times its first, unless both metals' are over 1.3 times and they have slid over 0.3 of the lattice constant from the stacking AbCaB. The potential's step is the electrostatic potential in the vacuum above less that below, and so is positive where the dipole points up. An electron's vacuum level is that much higher below than above. The polarisation is the dipole per area, which is ε₀ times the step. The barrier is the top of the path over the polar form, with that form's lattice held.", "known_errors": ["Against measurements, r²SCAN+rVV10's mean absolute error, as a share of their mean, is 0.4% for lattice constants (16 values; 8% in changes between like cases, with 15 of 16 the right way; mark met); 21% for polar displacements in the types of NbOI₂ and CuInP₂S₆ (8 values, mostly too low; 33% in changes between like cases, with 5 of 5 the right way; mark missed); 5% for the metals' pairing in NbOI₂'s type (3 values, mostly too high; 16% in changes between like cases, with 3 of 3 the right way; mark met); and it's right on whether one cell is polar, antipolar or centred for 17 of 17 compounds (mark met). The marks are our own, and were set beforehand. Nearly all those measurements are of bulk crystals, and some at room temperature. They don't include the lattices of SnS, SnSe, GeS or GeSe, on which the methods differ far more.", "Polarisations and barriers weren't checked against measurements. In an early sample of these monolayers, r²SCAN+rVV10's barriers differ from the RPA's by 4.6% (4 cases, mostly above, and 8% at worst). A barrier depends steeply on the lattice. Repeats with other shakes and four times the search found no lower form, and moved the relaxed barriers by up to 0.2 meV a cell in SnS, GeSe and In₂Se₃, and 2.5 meV (0.9%) in CuInP₂S₆.", "In an early sample, Quantum ESPRESSO differs from VASP by 0.1% (2 cases, mostly below, and 0.8% at worst) in the polarisation, and 3.0% (2 cases, and 47% at worst) in the barrier. Each such percentage is the sum of the differences' sizes over the sum of the values'. A later case can differ by more than the sample's worst.", "Band edges and gaps weren't checked against measurements. These methods' gaps, HSE06's included, are usually under a free layer's quasiparticle gap."], "verdict": {"r²SCAN+rVV10": "The polar form is a local minimum.", "r²SCAN": "The polar form is a local minimum.", "PBEsol": "The polar form is a local minimum.", "LDA": "The polar form is a local minimum.", "methods_agree_on_whether_it_has_a_stable_polar_form": "yes"}, "form_relaxed_from_a_polar_start": {"r²SCAN+rVV10": {"lattice_A": [3.661], "thickness_A": 5.99, "polar_shift_A": 0.337}, "r²SCAN": {"lattice_A": [3.676], "thickness_A": 5.99, "polar_shift_A": 0.337}, "PBEsol": {"lattice_A": [3.654], "thickness_A": 6.0, "polar_shift_A": 0.351}, "LDA": {"lattice_A": [3.62], "thickness_A": 5.96, "polar_shift_A": 0.351}, "r²SCAN+rVV10_bonds_A": ["Ga: 1 S at 2.19, 3 S at 2.34", "Ga: 3 Se at 2.46, 3 S at 2.60"], "polarisation_pC_per_m": {"r²SCAN+rVV10": -11.45, "r²SCAN": -11.21, "PBEsol": -10.36, "LDA": -10.8, "HSE06": -11.99}, "potential's_step_V": {"r²SCAN+rVV10": -1.293, "r²SCAN": -1.266, "PBEsol": -1.17, "LDA": -1.22, "HSE06": -1.354}, "gap_eV": {"r²SCAN+rVV10": 1.432, "r²SCAN": 1.437, "PBEsol": 0.952, "PBEsol with spin–orbit coupling": 0.816, "LDA": 0.93, "HSE06": 1.849}, "valence_and_conduction_edges_against_the_vacuum_above_eV": {"r²SCAN+rVV10": [-6.349, -4.917], "r²SCAN": [-6.382, -4.945], "PBEsol": [-5.992, -5.04], "PBEsol with spin–orbit coupling": [-5.849, -5.033], "LDA": [-6.127, -5.197], "HSE06": [-6.603, -4.755]}, "their_places": {"r²SCAN+rVV10": ["Γ", "Γ"], "PBEsol with spin–orbit coupling": ["Γ", "Γ"], "HSE06": ["Γ", "Γ"]}}, "reversed_form_on_the_same_lattice": {"energy_meV_per_cell": {"r²SCAN+rVV10": 29.5, "r²SCAN": 28.0, "PBEsol": 30.3, "LDA": 31.2, "HSE06": 31.0}, "potential's_step_V": {"r²SCAN+rVV10": 1.712, "r²SCAN": 1.69, "PBEsol": 1.621, "LDA": 1.65, "HSE06": 1.769}, "r²SCAN+rVV10_bonds_A": ["Ga: 3 S at 2.38, 3 S at 2.61", "Ga: 1 S at 2.19, 3 Se at 2.42"], "gap_eV": {"r²SCAN+rVV10": 2.289, "r²SCAN": 2.309, "PBEsol": 1.879, "PBEsol with spin–orbit coupling": 1.869, "LDA": 1.811, "HSE06": 2.871}, "valence_and_conduction_edges_against_the_vacuum_above_eV": {"r²SCAN+rVV10": [-5.526, -3.237], "r²SCAN": [-5.542, -3.233], "PBEsol": [-5.251, -3.372], "PBEsol with spin–orbit coupling": [-5.247, -3.378], "LDA": [-5.37, -3.558], "HSE06": [-5.813, -2.942]}, "their_places": {"r²SCAN+rVV10": ["0.32 of the way from Γ to M", "M"], "PBEsol with spin–orbit coupling": ["0.32 of the way from Γ to M", "0.92 of the way from Γ to M"], "HSE06": ["0.32 of the way from Γ to M", "M"]}}, "other_forms'_energies_on_that_lattice_meV_per_cell": {"with sixfold metals and the middle anion centred (AbCaB)": {"r²SCAN+rVV10": 532.78, "r²SCAN": 587.08, "PBEsol": 430.36, "LDA": 412.65, "HSE06": 588.69}, "polar, but stacked as AbBaC": {"r²SCAN+rVV10": 7.9, "r²SCAN": 7.37, "PBEsol": 9.83, "LDA": 11.29}}, "other_forms'_energies_on_their_own_lattices_meV_per_cell": {"with sixfold metals and the middle anion centred (AbCaB)": {"r²SCAN+rVV10": 482.91, "r²SCAN": 535.08, "PBEsol": 370.39, "LDA": 342.66}, "polar, but stacked as AbBaC": {"r²SCAN+rVV10": 7.86, "r²SCAN": 7.32, "PBEsol": 9.75, "LDA": 11.18}, "with the polarity reversed": {"r²SCAN+rVV10": 29.45, "r²SCAN": 27.96, "PBEsol": 30.16, "LDA": 31.04}}, "reversal_with_the_lattice_held": {"barrier_meV_per_cell": {"r²SCAN+rVV10": 82.91, "r²SCAN": 65.74, "PBEsol": 120.54, "LDA": 133.11, "HSE06": 65.3}, "barrier_back_from_the_reversed_form_meV_per_cell": {"r²SCAN+rVV10": 53.39, "r²SCAN": 37.71, "PBEsol": 90.29, "LDA": 101.92}, "methods_agree_that_the_top_is_above_the_polar_form": "yes", "route": {"r²SCAN+rVV10": "Relaxed along its whole length. On part of it both metals are fourfold.", "r²SCAN": "Relaxed along its whole length. On part of it both metals are fourfold.", "PBEsol": "Relaxed along its whole length. On part of it both metals are fourfold.", "LDA": "Relaxed along its whole length. On part of it both metals are fourfold."}, "r²SCAN+rVV10_path": {"distance_over_all_atoms_A": [0.0, 0.35, 0.67, 0.99, 1.31, 1.72, 2.07, 2.36, 2.75, 3.06, 3.33, 3.65, 3.96, 4.28], "energy_meV_per_cell": [0.0, 6.7, 19.7, 36.5, 51.6, 66.3, 74.9, 81.1, 82.9, 79.7, 71.1, 52.8, 36.3, 29.5], "polar_shift_A": [0.34, 0.33, 0.3, 0.24, 0.18, 0.09, 0.01, -0.06, -0.12, -0.19, -0.24, -0.29, -0.32, -0.33], "potential's_step_V": [-1.29, -1.26, -1.09, -0.83, -0.54, -0.15, 0.16, 0.43, 0.73, 1.01, 1.25, 1.5, 1.66, 1.71], "bonds_at_the_top_A": ["Ga: 1 S at 2.25, 1 S at 2.33, 2 S at 2.38, 1 S at 3.15, 1 S at 3.20", "Ga: 1 S at 2.19, 1 Se at 2.41, 1 Se at 2.42, 1 Se at 2.44"], "largest_force_left_at_the_top_eV_per_A": 0.011}}, "other_forms_in_larger_cells": {"search": "The learned potential PET-MAD relaxed 96 shaken starts in cells of 1×1, 2×1, 1×2, 3×1 and 2×2, on the polar form's lattice. r²SCAN+rVV10 then roughly relaxed its lowest other forms, which can lead back to one that is listed above.", "r²SCAN+rVV10": [{"cell": "1×1", "energy_over_the_polar_form_meV_per_cell": 8.0, "space_group_within_0.1_A": "P3m1", "size_of_its_step_V": 1.26, "thickness_A": 5.99}, {"cell": "1×1", "energy_over_the_polar_form_meV_per_cell": 0.0, "space_group_within_0.1_A": "Cm", "size_of_its_step_V": 1.29, "thickness_A": 6.0}]}, "r²SCAN+rVV10_structure_relaxed_from_a_polar_start": {"cell_A": [[3.1702, -1.8303, 0.0], [3.1702, 1.8303, 0.0], [0.0, 0.0, 20.0]], "fractional_positions": {"S": "0.0000 0.0000 0.3501; 0.3333 0.3333 0.5104", "Ga": "0.3333 0.3333 0.4007; 0.6667 0.6667 0.5864", "Se": "0.0000 0.0000 0.6498"}}, "run_times": ["r²SCAN+rVV10 relaxation in VASP, 9 runs (5 atoms): 229 to 851 s each on 8 vCPUs (AMD EPYC, Intel Xeon).", "r²SCAN+rVV10 single point and bands in VASP, 2 runs (5 atoms): 167 to 192 s each on 16 vCPUs (AMD EPYC).", "r²SCAN+rVV10 relaxation in VASP, 18 runs (5 atoms): 257 to 2,948 s each on 16 vCPUs (AMD EPYC, Intel Xeon).", "r²SCAN+rVV10 elastic band in VASP, 2 runs (5 atoms): 2,026 to 2,045 s each on 32 vCPUs (Intel Xeon).", "r²SCAN relaxation in VASP, 8 runs (5 atoms): 132 to 445 s each on 8 vCPUs (AMD EPYC, Intel Xeon).", "r²SCAN single point and bands in VASP, 2 runs (5 atoms): 99 to 122 s each on 16 vCPUs (AMD EPYC).", "r²SCAN relaxation in VASP, 13 runs (5 atoms): 509 to 1,860 s each on 16 vCPUs (AMD EPYC, Intel Xeon).", "r²SCAN elastic band in VASP (5 atoms): 1,717 s on 32 vCPUs (AMD EPYC).", "PBEsol relaxation in VASP, 18 runs (5 atoms): 41 to 1,710 s each on 8 vCPUs (AMD EPYC, Intel Xeon).", "PBEsol single point and bands in VASP, 2 runs (5 atoms): 53 to 65 s each on 8 vCPUs (AMD EPYC, Intel Xeon).", "PBEsol single point and bands with spin–orbit coupling in VASP, 2 runs (5 atoms): 217 to 231 s each on 16 vCPUs (AMD EPYC, Intel Xeon).", "PBEsol elastic band in VASP (5 atoms): 902 s on 32 vCPUs (AMD EPYC).", "LDA relaxation in VASP, 18 runs (5 atoms): 34 to 1,718 s each on 8 vCPUs (AMD EPYC, Intel Xeon).", "LDA single point and bands in VASP, 2 runs (5 atoms): 63 to 82 s each on 8 vCPUs (AMD EPYC, Intel Xeon).", "LDA elastic band in VASP (5 atoms): 807 s on 32 vCPUs (AMD EPYC).", "HSE06 single point in VASP, 4 runs (5 atoms): 445 to 1,333 s each on 32 vCPUs (AMD EPYC, Intel Xeon).", "r²SCAN+rVV10 single points with spin in VASP (5 atoms): 627 s on 16 vCPUs (AMD EPYC).", "r²SCAN+rVV10 single points with spin in VASP (5 atoms): 340 s on 8 vCPUs (AMD EPYC).", "a search for other forms with the learned potential PET-MAD (20 atoms): 116 s on 16 vCPUs (Intel Xeon).", "r²SCAN+rVV10 single points in VASP (5 atoms): 92 s on 8 vCPUs (Intel Xeon)."]}